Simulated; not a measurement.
{"material": "amorphous Ge₂₃Se₆₈Te₉", "nominal_atomic_percent": {"Ge": 23.0, "Se": 68.0, "Te": 9.0}, "how_its_cells_were_made": "A learned potential (a NEP) cooled 6 melts of about 100 atoms (starting temperature 1200 K) at 0.7 K/ps, under 0.3 GPa, and another, PET-MAD, annealed them. VASP, in r²SCAN+rVV10 without spin, then relaxed each glass's atoms and volume at 0 K. The melts were cooled under a load, which was chosen to bring six trial glasses near their measured densities. So fast a quench leaves more disorder than a real glass has, and the composition may really crystallise or unmix.", "cell": "Number 4 of 6. One cell's values scatter about the glass's.", "atoms_in_the_cell": {"Ge": 23, "Se": 68, "Te": 9}, "structure": {"method": "A learned potential's quench, last relaxed in r²SCAN+rVV10 by our DFT code.", "cubic_cell_side_angstrom": 14.715, "positions_angstrom": {"Ge": [[11.71, 11.4, 4.68], [14.07, 1.46, 0.68], [0.06, 3.33, 5.72], [14.27, 6.33, 5.38], [9.41, 6.69, 14.42], [2.69, 1.04, 14.33], [8.99, 5.27, 6.39], [11.38, 8.05, 6.81], [0.47, 9.34, 11.55], [7.52, 7.7, 12.2], [1.98, 8.4, 3.47], [11.62, 11.73, 1.42], [3.42, 14.34, 10.97], [12.56, 9.32, 10.11], [8.52, 14.23, 14.58], [1.57, 7.79, 0.02], [8.53, 12.25, 2.94], [10.75, 12.65, 13.12], [11.47, 3.93, 0.71], [7.49, 2.63, 6.72], [3.52, 10.63, 10.58], [10.31, 11.41, 8.21], [5.94, 1.37, 12.81]], "Se": [[9.79, 6.81, 8.04], [7.47, 4.29, 11.07], [1.01, 5.86, 13.51], [9.8, 3.02, 6.43], [10.47, 2.57, 11.08], [14.59, 4.68, 3.74], [13.16, 1.49, 2.9], [11.99, 6.9, 4.87], [7.4, 2.88, 3.03], [4.86, 1.71, 0.18], [7.12, 9.17, 4.18], [5.57, 13.93, 11.88], [6.81, 8.55, 6.4], [13.45, 7.7, 11.61], [13.32, 8.7, 7.93], [10.86, 14.33, 0.16], [6.8, 4.85, 7.21], [6.71, 11.51, 4.33], [6.92, 5.15, 3.39], [11.13, 2.65, 2.68], [13.35, 12.09, 6.23], [7.35, 14.09, 1.91], [10.25, 9.83, 10.04], [12.73, 2.66, 13.87], [8.98, 6.02, 4.09], [5.58, 2.9, 11.01], [0.21, 7.99, 1.95], [6.88, 1.07, 8.39], [9.82, 7.07, 12.09], [10.11, 10.08, 6.13], [12.58, 6.02, 0.46], [3.73, 10.49, 6.88], [13.93, 11.16, 10.64], [11.94, 10.77, 13.8], [9.22, 4.36, 0.13], [1.43, 2.57, 0.89], [1.04, 8.16, 5.62], [12.76, 10.08, 3.15], [3.01, 10.53, 3.4], [10.37, 13.29, 4.12], [9.31, 10.61, 1.55], [8.16, 1.6, 13.53], [7.03, 9.85, 11.31], [2.11, 12.41, 11.35], [11.93, 13.12, 7.79], [1.12, 11.88, 3.97], [11.0, 7.6, 1.21], [11.64, 13.52, 11.09], [8.36, 12.42, 13.08], [2.24, 2.35, 5.67], [13.23, 1.58, 6.23], [7.18, 7.49, 14.54], [3.86, 7.83, 0.72], [14.54, 5.05, 7.36], [2.17, 13.61, 0.46], [8.14, 12.24, 8.69], [4.5, 8.27, 6.65], [3.66, 6.84, 2.84], [2.44, 5.76, 9.94], [6.28, 6.32, 10.73], [2.19, 1.36, 12.01], [2.09, 8.86, 9.88], [2.65, 3.45, 9.32], [3.47, 0.17, 8.65], [6.29, 1.8, 4.82], [1.51, 9.9, 13.6], [4.9, 11.23, 8.76], [4.99, 10.18, 12.44]], "Te": [[3.64, 3.94, 7.03], [7.38, 13.77, 6.81], [14.45, 13.74, 14.49], [1.98, 13.92, 5.17], [9.81, 0.33, 10.13], [1.45, 13.47, 7.89], [3.32, 5.83, 12.3], [13.76, 1.67, 8.72], [12.15, 3.74, 9.49]]}}, "density": {"method": "The volume that VASP's r²SCAN+rVV10 gave after the learned potential's quench.", "known_error": "It was about 4% under the measured density in 32 chalcogenide glasses and films.", "g_per_cm3": 4.27}, "thermal_conductivity": {"method": "Calculated by the harmonic theory of Allen and Feldman, in r²SCAN+rVV10 without spin, by our plane-wave PAW DFT code. That relaxed the cell's atoms again at its volume, to 0.003 eV/Å, and found its force constants by perturbation theory, at 300 eV and Γ. They were interpolated to 4×4×4 wavevectors, with the long-ranged forces of the Born charges. A mode's diffusivity sums its couplings to the others by the heat flux, and we gave that sum's delta function a Gaussian's standard deviation of 0.36 meV, which is four spacings of the lower half of the modes. The modes have Bose–Einstein statistics, and the structure is frozen at every temperature. Anharmonicity, the long free paths of sound waves, any electrons' heat and a film's interfaces are left out.", "known_error": "It usually reads low, and it failed its check on changes. For about 35 chalcogenide glasses and films at room temperature, it gave a median of about 0.75 of the measured value, and 0.6 to 1.15 for eight in ten. Most bulk selenides read about 0.7, as did Ge₂Sb₂Te₅, the best-measured film, while one laboratory's films and two Te-rich glasses mostly read high. It followed the changes among bulk Ge–Ga–Se glasses, but among like tellurides it did worse than assuming none. Other temperatures are unchecked, and many such glasses soften or crystallise below 600 K.", "cautions": ["Some of these results are doubtful; see the notes after them."], "at_300_k_w_per_m_k": 0.134, "along_x_y_and_z_at_300_k_w_per_m_k": [0.133, 0.137, 0.132], "by_temperature_w_per_m_k": {"100 K": 0.122, "150 K": 0.129, "200 K": 0.132, "250 K": 0.133, "300 K": 0.134, "400 K": 0.135, "500 K": 0.135, "600 K": 0.136}, "notes_on_the_results": {"cautions": ["In this cell, some interpolated modes away from Γ are imaginary, and are left out."]}}, "dielectric_response": {"method": "Perturbation theory in r²SCAN+rVV10 by our DFT code, on one shifted k-point, with the ions' part from the harmonic modes at Γ. One soft mode can dominate that part in a cell.", "known_error": "These weren't checked against measurements, and defect levels in a quenched cell's gap can inflate them. In 99 chalcogenide cells the electronic constant was a median 6% above that of a method in VASP, and the static one 9%.", "electronic_dielectric_constant": 6.69, "static_dielectric_constant": 8.8, "mean_born_charges_e": {"Ge": 2.4, "Se": -0.88, "Te": 0.55}}, "run_times": ["r²SCAN+rVV10 relaxation, perturbation theory with a field and Allen–Feldman sums in our DFT code (100 atoms): 1,040 s on 16 vCPUs (AMD EPYC)."]}